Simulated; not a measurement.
{"formula": "HfO2", "space_group": "Pca2_1", "property": "point defect", "of": {"defect": "Ag on Hf's site"}, "method": {"name": "HSE06 supercell at one k-point, with the atoms relaxed from where r²SCAN left them after a search in PBEsol, and corrected for its size, with r²SCAN's changes of energy in a larger supercell of 192 atoms", "program": "VASP 6.6.1, with our DFT code for the band gap and the permittivities, and pydefect 0.10.1 for the correction", "known_error": "Twelve levels of V to Ni in five semiconductors, none an oxide or halide, lay 0.2 eV too near the valence band on average and up to 0.75; those tests had no larger supercell, no relaxation in the hybrid and no 4d or 5d guest. This method failed a later check on impurities of many sorts, though it would have passed without the cases in Ge. It missed 11 of 52 measured levels, and we allowed at most a fifth. With each missed one put at a band edge, it was off by 17% of the gap on average, and a guess of mid-gap by 24%. That leaves out 54 more, which it hadn't settled or hadn't been run for. Of the 33 in hosts other than Ge it missed 2, and was off by 9%, against that guess's 24%."}, "notes": ["Charges from +1 to −3 were calculated, in a supercell of 96 atoms whose images lie 10.5 Å apart. There, at one mean-value k-point, away from Γ, VASP relaxed 52 defect structures with PBEsol, and then, with r²SCAN, the best at each charge that the defect held. A relaxation stops, often at its first step in the second functional, once it is predicted to gain under 4 meV more in the first or 8 meV in the second, and that gain is counted. One that runs out of steps may have up to 50 meV left. The size correction (after Kumagai and Oba) uses a static permittivity of 19 to 24 by axis.", "VASP then relaxed the perfect cell and five of the defect's structures in HSE06, on the same lattice. The perfect cell's atoms moved by up to 0.01 Å, which gained 0.02 eV, and the defect's structures were given the same moves beforehand. The valence-band top is the perfect cell's highest level, moved by r²SCAN's step from its k-point to the true top, and the gap of 6.1 eV is HSE06's by our DFT code. These values leave out spin–orbit coupling, which narrows the ground state's gap by 0.05 eV.", "Each charge's spin was chosen at a k-point that splits degenerate levels, and in PBEsol unless another came close there, so a higher one may be the true one. Only the nearest neighbours are listed, so longer bonds may be left out.", "The remaining notes are on the crystal's structure and ground state.", "The gap in r²SCAN is typically 20 to 30% too narrow, by our tests."], "caution": "Some of these results are doubtful; see the notes after them.", "structure": {"cell": {"a": 5.247, "b": 5.031, "c": 5.06}, "sites": [["Hf", "4a", 0.0325, 0.233, 0], ["O", "4a", 0.133, 0.43, 0.3602], ["O", "4a", 0.2321, 0.9611, 0.7499]], "relaxed_in": "r²SCAN", "starting_structure": "a calculated one from the Materials Project"}, "values": {"host_band_gap_eV": 6.08, "stable_charges": [1, 0, -1, -2, -3], "transition_levels": [{"charges": "+1/0", "above_valence_band_eV": 0.28, "below_conduction_band_eV": 5.8}, {"charges": "0/-1", "above_valence_band_eV": 1.12, "below_conduction_band_eV": 4.96}, {"charges": "-1/-2", "above_valence_band_eV": 1.72, "below_conduction_band_eV": 4.37}, {"charges": "-2/-3", "above_valence_band_eV": 2.85, "below_conduction_band_eV": 3.23}], "capture_of_a_carrier": {"charge_before": -2, "captures": "electron", "zero_phonon_line_eV": 3.23, "relaxation_energy_eV": 1.08, "mean_phonon_energy_meV": 66, "huang_rhys_factor": 16.2, "classical_barrier_to_nonradiative_capture_eV": 1.08, "emission_peak_if_radiative_eV": 2.15, "emission_width_at_300_K_eV": 0.68}}, "ground_state": {"method": "r²SCAN", "program": "our DFT code", "energy_above_hull_meV_per_atom": 20, "magnetic_order": "none"}, "notes_on_the_results": {"notes": ["With r²SCAN, VASP also relaxed the states that are stable or nearly so in a larger supercell, of 192 atoms whose images lie 14.3 Å apart, and corrected them likewise. That changed their energies by +0.03 eV at +1, 0.00 eV at 0, −0.01 eV at −1, −0.04 eV at −2 and −0.03 eV at −3. HSE06 wasn't run in that cell, and its energies at those charges are given the same changes.", "As the Fermi level rises through the gap, the defect's charge goes from +1 to 0, then −1, then −2, then −3. (+1/0) lies 0.28 eV above the valence-band top and 5.80 eV below the conduction-band bottom. (0/−1) lies 1.12 eV above the valence-band top and 4.96 eV below the conduction-band bottom. (−1/−2) lies 1.72 eV above the valence-band top and 4.37 eV below the conduction-band bottom. (−2/−3) lies 2.85 eV above the valence-band top and 3.23 eV below the conduction-band bottom.", "Counting from the valence-band top, the study from r²SCAN's energies, in the same gap, has (+1/0) at 0.70 eV; (0/−1) at 1.33 eV; (−1/−2) at 1.98 eV; (−2/−3) at 3.01 eV.", "At a charge of −3, it has 7 O at 2.19 to 2.57 Å, where Hf had 7 O at 2.03 to 2.25 Å. At a charge of −2, with one unpaired electron and 53% of the atoms' spin on one Ag, it has 6 O at 2.09 to 2.54 Å, where Hf had 7 O at 2.03 to 2.25 Å (of which 1 O is now 2.66 Å away). At a charge of −1, it has 5 O at 2.00 to 2.42 Å, where Hf had 7 O at 2.03 to 2.25 Å (of which 2 O are now 2.58 to 2.72 Å away). At a charge of 0, with one unpaired electron and 54% of the atoms' spin on one O, it has 5 O at 2.00 to 2.27 Å, where Hf had 7 O at 2.03 to 2.25 Å (of which 2 O are now 2.57 to 2.74 Å away), and lies 0.3 Å off the site. At a charge of +1, it has 6 O at 2.00 to 2.14 Å, where Hf had 7 O at 2.03 to 2.25 Å (of which 1 O is now 2.86 Å away), and lies 0.3 Å off the site.", "The defect's own relaxation in HSE06 gained 0.14 eV at +1, 0.07 eV at 0, 0.02 eV at −1, 0.01 eV at −2 and 0.01 eV at −3.", "At a charge of −2 the defect can capture an electron from the conduction-band bottom, which frees 3.23 eV. The atoms then move, by 2.4 amu^½ Å in mass-weighted distance, and give 1.08 eV to phonons, so the emission peaks at 2.15 eV. Of that relaxation, 0.30 eV is the correction for the cell's size, mostly for the ions' polarisation beyond it. The motion and its forces are only those within the cell. By the forces that set off that motion, the phonons' mean energy is 66 meV, and so the Huang–Rhys factor is 16. That makes the band 0.63 eV wide at half its height in the cold, and 0.68 eV at 300 K. The two states' parabolas cross 1.1 eV up, which is the classical barrier to capture without light. Any error in HSE06's gap passes into these energies. Stiff modes rule the phonons' mean energy, so the Huang–Rhys factor is a lower bound. This isn't the light of a transition within Ag's own d or f shells, which wasn't calculated. In our one test, HSE06 put the emission of C in GaN 0.6 eV too low.", "At a charge of +1 at least one starting structure didn't settle, or rearranged the whole cell, and is left out. Where Ag has a partly filled d or f shell, its levels are less sure, since its starting structures and spins come from semilocal functionals, and a hybrid too can misplace such a shell.", "In r²SCAN another spin lay about as low at a charge of −1. The hybrid may not have been run with that spin, so such a charge may be more stable than it seems here.", "In the study in r²SCAN, the last hole at a charge of +1 is bound hardly more deeply, if at all, than one that traps itself in the perfect crystal, which gains 0.57 eV with its self-interaction avoided. So it may belong or pass to the host, and that charge may not be stable. HSE06 often makes so wide a gap too narrow, by a few tenths of an eV or, in the widest, by over 2 eV, so levels may lie further from one edge or both than is given, and one just inside the true gap may be missed.", "The functionals r²SCAN and HSE06 agree that this defect can turn positive (a donor level) or negative (an acceptor level), and that it is stable at a charge of +1, 0, −1, −2 and −3. A level counts here however deep it is, and needn't dope the crystal. Of the levels that can be compared, (+1/0) differs most: r²SCAN and HSE06 put it 12% and 5% of the way up their gaps, and differ by 7% of the gap. These results aren't independent: the hybrid starts from r²SCAN's structures and spins and tries no other charge, and r²SCAN takes HSE06's band edges. The defect wasn't calculated in DD-RSH-CAM.", "Across a series of dopants on Hf's site in this crystal, r²SCAN, HSE06 and DD-RSH-CAM mostly agree on the trend of the levels that all three give as values. Among 10 dopants, 29 pairs of those levels have the same charges and lie at least 5% of the gap apart in some functional, and all three put 26 of these pairs in the same order. That leaves out any level that one of them doesn't settle, on which they may agree less. On whether a dopant can turn positive, negative, both or neither anywhere in the gap, they agree for 10 of the 10 whose stable charges all three give.", "The remaining notes are on the crystal's structure and ground state.", "The crystal lies 20 meV per atom above another structure of this formula, a measured one (COD 1528988) in space group P2_1/c."]}, "run_times": {"this_property": ["Our DFT code, r²SCAN single point (12 atoms, 96 k-points): 13 s on 4 vCPUs (AMD EPYC).", "Our DFT code, HSE06 single point with band energies (12 atoms, 36 k-points, bands at 10 k-points): 60 s on 16 vCPUs (AMD EPYC).", "Our DFT code, r²SCAN single point with band energies (12 atoms, 128 k-points, bands at 4 k-points): 17 s on 4 vCPUs (AMD EPYC).", "Our DFT code, r²SCAN DFPT Γ-point phonons, permittivity and Born charges with their ground state (12 atoms, 96 k-points, further k-points of its own for the field's response): 32 s on 16 vCPUs (AMD EPYC).", "pydefect, finite-size charge corrections, 63 runs: 2 to 3 s each on 4 vCPUs, summing to 2.3 min.", "Its runs, timed or not, include those on the perfect crystal, and the semilocal search for the defect's structures."]}}